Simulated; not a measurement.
{"material": "amorphous Ta₂O₅", "defect": "Pt in place of Ta", "method": "These results are calculated by density functional theory, in the hybrid HSE06 unless a key names another functional. The film is modelled by 6 periodic cells, with no surface, which were chosen from 8 for a low energy and a wide gap. First the learned potential PET-MAD-S 1.6 quenched them from the melt at about 70 K/ps, with springs to keep hot anions from pairing. r²SCAN then aged each by keeping whichever of over 100 local disturbances lowered it, and r²SCAN+rVV10 relaxed it to zero stress. Plain r²SCAN then relaxed its atoms once more. Each site is a random Ta atom of a cell. The film only relaxes about the defect, and isn't melted or annealed with it, so an impurity that was there during growth may be bonded otherwise. Our plane-wave PAW DFT code relaxed each charge at fixed volume and spin, first in r²SCAN (500 eV) from distorted starts and from the neighbouring charges' structures, and then in HSE06 (450 eV) from the best of those, at Γ. Spin–orbit coupling and zero-point motion are left out. Charged cells have Kumagai and Oba's correction, and vertical levels that of Gake et al., both in our own code, with the film's dielectric constants from perturbation theory in r²SCAN, at Γ in one to three of its cells.", "known_error": "In our tests, mostly on vacancies, H and main-group guests in oxides and nitrides, a site's thermodynamic level in HSE06 moved by 0.05 eV in VASP at the same structures (root mean square), by 0.2 in a cell four times as large, and by 0.2 with 60% more starts, which moved a mean of six sites by 0.1. Most hardly moved, and a few by 1 eV or more. Those starts moved HSE06's vertical levels by 0.4 eV, and formation energies in both HSE06 and r²SCAN by 0.2, apart from two sites in Si₃N₄. Where we compared them, HSE06's gaps of such cells lay from about 1.5 eV under measured ones (SiO₂ and AlN) to about 1 over (Nb₂O₅), so whether a level near an edge is in a real film's gap isn't settled.", "check_against_measurements": "In HSE06, eleven vertical levels in amorphous oxides were 0.9 eV from measured absorption, photoemission and detrapping energies (root mean square), which misses our bar of 0.6, though an absorption also has the attraction that these leave out. The error in a change was 1.2 eV, against 2.1 for predicting none. HSE06's thermodynamic levels in two silicate glasses failed against redox potentials in melts: under 80% of pairs were in order, and changes were worse than predicting none. A melt compensates each charge and these cells don't, and the errors follow the defect's charge, by about 1 eV for each unit.", "definitions": "A level is the Fermi level at which two relaxed charges are equal in energy, whatever barrier lies between them. A vertical level keeps the atoms of its first charge, and has no attraction between electron and hole. Each method's edges are its own highest filled and lowest empty levels of the same cell with nothing added. They can be tail states, and they and the film's own traps can lie on the miscoordinated atoms that a fast quench leaves. U is the level at which a charge gains an electron less that at which it loses one. It is given only at sites where every carrier is on or beside the defect, and the spin on the Pt changes in both steps with no bond between anions made or broken, so its mean needn't be the difference of the mean levels. A carrier counts as spread if under about half of it lies in a sphere of 15 atoms' volume. So small a cell can't hold a shallow, hydrogen-like state. A state with no unpaired electron is spin-restricted. Each method has its own state of each charge, which is the lowest that it found, except that one with a spread carrier has to be 0.7 eV lower to count, and one with a carrier trapped elsewhere 0.5 eV. Charges that weren't tried can be lower, as the film itself can trap further carriers. A bond is any contact within 0.45 Å of the covalent radii's sum that no third atom bridges at over 80°. Formation energies have the Fermi level at the method's own valence edge, and exchange atoms with fcc Pt and bcc Ta. They leave out what the glass itself gained, where undoing the defect shows a gain. If the Pt held all the change, its formal valence would be the charge plus 5. An atom's spin or share is that in its Voronoi cell.", "charges_tried": ["0", "−1", "−2", "−3", "−4"], "charges_left_out_as_too_large_for_the_cell": ["−5"], "site": "1 of 6", "place_angstrom": [3.16, 1.22, 9.7], "bonds_of_the_Ta_that_was_there_in_r2scan": "O at 1.84, O at 1.89, O at 2.00, O at 2.01, O at 2.03, O at 2.13 Å", "the_host_cells_atoms_by_number_of_bonds_in_r2scan": {"O": {"2": 53, "3": 22}, "Ta": {"5": 9, "6": 20, "7": 1}}, "structure_before_relaxing_made_from_the_r2scan_host": {"lattice_angstrom": [[11.413, -0.349, -0.217], [-0.349, 11.32, 0.13], [-0.217, 0.13, 11.125]], "positions_angstrom": {"O1": [8.39, 8.03, 9.64], "O2": [5.21, 3.06, 1.51], "O3": [7.69, 10.3, 8.72], "O4": [4.25, 1.83, 8.13], "O5": [6.27, 1.08, 4.28], "O6": [5.85, 6.81, 9.1], "O7": [4.13, 5.44, 6.31], "O8": [10.69, 1.02, 4.06], "O9": [8.63, 0.53, 6.04], "O10": [5.92, 9.08, 10.5], "O11": [3.2, 9.25, 10.87], "O12": [-0.06, 3.34, 7.17], "O13": [9.57, 10.36, 0.02], "O14": [6.86, 10.73, 1.04], "O15": [0.57, 10.47, 2.25], "O16": [1.5, 1.7, 1.94], "O17": [8.65, 8.27, 1.44], "O18": [6.28, 3.87, 9.94], "O19": [6.14, 5.51, 0.68], "O20": [3.11, 7.39, 8.04], "O21": [9.28, 5.94, 2.8], "O22": [1.87, -0.03, 10.65], "O23": [9.98, 3.54, 9.46], "O24": [7.25, 4.32, 3.04], "O25": [9.88, 3.52, 2.8], "O26": [8.43, 2.85, 4.96], "O27": [3.79, 1.83, 3.54], "O28": [4.26, 0.06, 5.82], "O29": [0.79, 9.4, 8.11], "O30": [2.76, 4.32, 2.14], "O31": [4.85, 0.27, 10.2], "O32": [7.99, 2.65, 7.74], "O33": [5.07, 8.6, 1.82], "O34": [8.62, 4.3, 0.26], "O35": [10.56, 4.83, 5.13], "O36": [10.38, 7.06, 7.51], "O37": [-0.1, 9.56, 10.89], "O38": [4.64, -0.11, 1.82], "O39": [7.36, 7.9, 7.12], "O40": [9.51, 7.58, 5.26], "O41": [2.03, 5.76, 4.74], "O42": [10.84, 8.05, 3.03], "O43": [1.51, 5.67, 7.2], "O44": [3.31, 2.27, -0.01], "O45": [3.38, 6.04, 10.67], "O46": [-0.06, 10.22, 5.11], "O47": [5.37, 9.81, 4.08], "O48": [7.79, 2.05, 1.37], "O49": [1.08, 4.5, 9.56], "O50": [0.58, 5.94, 2.25], "O51": [5.66, 3.14, 6.14], "O52": [4.26, 6.37, 3.05], "O53": [8.23, 5.36, 8.29], "O54": [10.3, 0.76, 1.53], "O55": [6.51, 0.71, 7.27], "O56": [1.75, 1.97, 8.68], "O57": [1.31, 8.18, 5.63], "O58": [0.87, 3.44, 4.14], "O59": [4.16, 7.89, 5.22], "O60": [0.0, 1.75, 10.65], "O61": [-0.08, 3.71, 1.16], "O62": [7.08, 7.5, 3.71], "O63": [2.76, 10.75, 8.67], "O64": [1.24, 7.51, 9.92], "O65": [10.34, 6.47, 0.13], "O66": [8.16, 1.45, 9.95], "O67": [2.15, 7.98, 2.87], "O68": [8.76, 9.84, 3.85], "O69": [7.89, 5.47, 5.55], "O70": [9.85, 9.88, 6.76], "O71": [5.2, 9.53, 7.87], "O72": [10.32, 0.97, 8.2], "O73": [2.59, 10.44, 4.03], "O74": [3.85, 4.58, 8.75], "O75": [2.52, 3.27, 6.22], "Ta76": [1.1, 9.34, 3.69], "Ta77": [3.37, 2.61, 1.91], "Ta78": [4.61, 0.02, 3.74], "Ta79": [1.64, 9.44, 9.86], "Ta80": [-0.04, 2.52, 2.77], "Ta81": [8.88, 4.51, 4.22], "Ta82": [5.29, 7.96, 3.55], "Ta83": [5.01, 10.03, 0.52], "Ta84": [5.13, 5.49, 10.12], "Ta85": [-0.27, 8.85, 6.7], "Ta86": [9.63, 10.88, 5.09], "Ta87": [9.72, 8.22, -0.1], "Ta88": [4.08, 3.7, 7.03], "Ta89": [6.92, 3.82, 1.33], "Ta90": [2.92, 6.97, 6.23], "Ta91": [0.11, 2.85, 9.08], "Ta92": [0.8, 4.33, 5.88], "Ta93": [10.36, 4.92, 1.32], "Ta94": [4.39, 11.24, 7.65], "Ta95": [8.16, 3.8, 9.28], "Ta96": [2.38, 6.06, 2.94], "Ta97": [8.63, 6.63, 6.84], "Ta98": [8.56, 0.57, 0.56], "Ta99": [8.53, 0.69, 8.09], "Ta100": [6.61, 8.67, 8.83], "Ta101": [0.32, 0.05, 0.55], "Ta102": [9.0, 7.9, 3.32], "Ta103": [2.12, 6.02, 9.21], "Ta104": [7.01, 1.89, 5.72], "Pt105": [3.16, 1.22, 9.7]}}, "gap_in_hse06_ev": 4.85, "gap_in_r2scan_ev": 3.75, "levels": [{"charges": "0/−1", "above_valence_edge_in_hse06_ev": 1.34, "below_conduction_edge_in_hse06_ev": 3.51, "above_valence_edge_in_r2scan_ev": 0.88}, {"charges": "−1/−2", "above_valence_edge_in_hse06_ev": 3.46, "below_conduction_edge_in_hse06_ev": 1.39, "above_valence_edge_in_r2scan_ev": 2.67}, {"charges": "−2/−3", "above_valence_edge_in_hse06_ev": 2.62, "below_conduction_edge_in_hse06_ev": 2.23, "above_valence_edge_in_r2scan_ev": 1.96}, {"charges": "−3/−4", "above_valence_edge_in_hse06_ev": 4.86, "below_conduction_edge_in_hse06_ev": -0.01, "above_valence_edge_in_r2scan_ev": 3.91, "notes_on_hse06": ["Here it lies above the conduction edge, so charge −4 is at best metastable."]}, {"charges": "−1/−3", "above_valence_edge_in_hse06_ev": 3.04, "below_conduction_edge_in_hse06_ev": 1.81, "above_valence_edge_in_r2scan_ev": 2.31}], "vertical_levels": [{"from_charge": "0", "to_charge": "−1", "above_valence_edge_in_hse06_ev": 2.47, "below_conduction_edge_in_hse06_ev": 2.38}, {"from_charge": "−1", "to_charge": "0", "above_valence_edge_in_hse06_ev": 0.5, "below_conduction_edge_in_hse06_ev": 4.35}, {"from_charge": "−1", "to_charge": "−2", "above_valence_edge_in_hse06_ev": 5.04, "below_conduction_edge_in_hse06_ev": -0.18, "notes_on_hse06": ["Here it lies within the conduction band."]}, {"from_charge": "−2", "to_charge": "−1", "above_valence_edge_in_hse06_ev": 1.08, "below_conduction_edge_in_hse06_ev": 3.78}, {"from_charge": "−2", "to_charge": "−3", "above_valence_edge_in_hse06_ev": 3.65, "below_conduction_edge_in_hse06_ev": 1.21}, {"from_charge": "−3", "to_charge": "−2", "above_valence_edge_in_hse06_ev": 1.67, "below_conduction_edge_in_hse06_ev": 3.19}, {"from_charge": "−4", "to_charge": "−3", "above_valence_edge_in_hse06_ev": 2.51, "below_conduction_edge_in_hse06_ev": 2.34}], "u_by_charge_in_hse06_ev": {"−1": 2.12, "−2": -0.84, "−3": 2.24}, "states_in_hse06": [{"charge": "0", "unpaired_electrons": 1, "carriers": "on or beside the defect", "lowest_of_the_charges_tried_at_fermi_levels": "below 1.34 eV", "formation_energy_in_r2scan_ev": 10.18, "bonds_of_the_added_Pt": "O at 1.88, O at 1.92, O at 1.97, O at 1.98, O at 2.00, O at 2.00 Å", "atoms_with_most_spin": [{"atom": "O44", "spin": 0.56, "from_the_added_atom_angstrom": 1.9, "bonds": "Pt at 1.88, Ta at 2.04 Å"}, {"atom": "Pt105", "spin": 0.27}], "unpaired_electrons_tried_in_either_method": [1, 3, 5], "starts": {"HSE06": 3, "r²SCAN": 10}, "largest_force_ev_per_angstrom": 0.039, "relaxed_positions_of_atoms_that_moved_over_0.15_angstrom": {"O2": [5.19, 2.97, 1.37], "O44": [3.37, 2.37, -0.19]}}, {"charge": "−1", "unpaired_electrons": 0, "carriers": "on or beside the defect", "lowest_of_the_charges_tried_at_fermi_levels": "above 1.34 eV and below 3.04 eV", "formation_energy_in_r2scan_ev": 11.07, "correction_included_in_hse06_ev": 0.06, "bonds_of_the_added_Pt": "O at 1.92, O at 1.95, O at 2.00, O at 2.00, O at 2.00, O at 2.01 Å", "unpaired_electrons_tried_in_either_method": [0, 2, 4], "starts": {"HSE06": 1, "r²SCAN": 12}, "largest_force_ev_per_angstrom": 0.04, "relaxed_positions_of_atoms_that_moved_over_0.15_angstrom": {"O27": [3.74, 1.75, 3.32], "Ta77": [3.35, 2.61, 1.68], "Pt105": [3.15, 1.05, 9.63]}}, {"charge": "−2", "unpaired_electrons": 1, "carriers": "on or beside the defect", "formation_energy_in_r2scan_ev": 13.74, "correction_included_in_hse06_ev": 0.2, "bonds_of_the_added_Pt": "O at 1.87, O at 1.94, O at 1.94, O at 1.98 Å", "atoms_with_most_spin": [{"atom": "Pt105", "spin": 0.58}, {"atom": "O31", "spin": 0.2, "from_the_added_atom_angstrom": 1.9, "bonds": "Pt at 1.94, Ta at 2.11, Ta at 2.39 Å"}, {"atom": "O56", "spin": 0.18, "from_the_added_atom_angstrom": 1.9, "bonds": "Pt at 1.87, Ta at 1.88 Å"}], "other_minima": [{"uncorrected_energy_over_this_in_hse06_ev": 0.06, "unpaired_electrons": 1}], "unpaired_electrons_tried_in_either_method": [1, 3], "starts": {"HSE06": 2, "r²SCAN": 12}, "largest_force_ev_per_angstrom": 0.019, "relaxed_positions_of_atoms_that_moved_over_0.15_angstrom": {"O2": [5.11, 3.23, 1.33], "O4": [4.27, 1.86, 7.9], "O5": [6.36, 0.97, 4.41], "O11": [3.09, 9.51, 11.08], "O12": [0.07, 3.3, 7.32], "O15": [0.68, 10.57, 2.15], "O16": [1.52, 1.87, 2.39], "O19": [6.26, 5.57, 0.6], "O22": [1.43, -0.13, 10.2], "O27": [4.01, 1.8, 3.51], "O31": [5.03, 0.31, 10.01], "O35": [10.41, 4.81, 5.33], "O37": [-0.18, 9.34, 11.01], "O38": [4.84, -0.21, 1.95], "O42": [10.8, 8.18, 2.95], "O44": [3.24, 1.5, 0.49], "O49": [1.06, 4.66, 9.65], "O55": [6.58, 0.76, 7.4], "O56": [2.04, 2.41, 9.17], "O58": [0.66, 3.51, 4.28], "O60": [-0.01, 1.79, 10.84], "O63": [2.94, 10.27, 8.53], "O65": [10.22, 6.36, 0.14], "O71": [5.42, 9.6, 7.75], "O72": [10.44, 0.98, 8.34], "Ta78": [4.67, -0.03, 3.89], "Ta91": [0.23, 2.88, 9.26], "Ta94": [4.39, 11.23, 7.8], "Ta101": [0.28, -0.1, 0.4], "Pt105": [3.65, 1.65, 9.77]}}, {"charge": "−3", "unpaired_electrons": 0, "carriers": "on or beside the defect", "lowest_of_the_charges_tried_at_fermi_levels": "above 3.04 eV", "formation_energy_in_r2scan_ev": 15.69, "correction_included_in_hse06_ev": 0.5, "bonds_of_the_added_Pt": "O at 1.93, O at 1.95, O at 1.98, O at 2.06 Å", "unpaired_electrons_tried_in_either_method": [0, 2], "starts": {"HSE06": 1, "r²SCAN": 12}, "largest_force_ev_per_angstrom": 0.055, "relaxed_positions_of_atoms_that_moved_over_0.15_angstrom": {"O2": [5.1, 3.23, 1.34], "O4": [4.28, 1.9, 7.87], "O5": [6.36, 0.98, 4.42], "O11": [3.1, 9.53, 11.08], "O12": [0.05, 3.33, 7.31], "O15": [0.69, 10.57, 2.15], "O16": [1.5, 1.85, 2.35], "O22": [1.41, -0.13, 10.18], "O27": [3.98, 1.76, 3.49], "O28": [4.38, 0.0, 5.94], "O31": [5.16, 0.24, 10.01], "O35": [10.41, 4.82, 5.3], "O37": [-0.16, 9.33, 11.03], "O38": [4.86, -0.22, 1.96], "O44": [3.26, 1.46, 0.45], "O49": [1.04, 4.7, 9.65], "O55": [6.59, 0.77, 7.4], "O56": [1.99, 2.4, 9.12], "O58": [0.67, 3.51, 4.27], "O60": [-0.02, 1.8, 10.84], "O63": [2.94, 10.22, 8.53], "O65": [10.23, 6.37, 0.14], "O71": [5.42, 9.63, 7.81], "O72": [10.44, 0.99, 8.32], "Ta78": [4.67, -0.05, 3.94], "Ta91": [0.26, 2.88, 9.24], "Ta94": [4.38, 11.26, 7.88], "Ta101": [0.3, -0.08, 0.39], "Pt105": [3.65, 1.6, 9.72]}}, {"charge": "−4", "unpaired_electrons": 1, "carriers": "on or beside the defect", "formation_energy_in_r2scan_ev": 19.6, "correction_included_in_hse06_ev": 0.76, "bonds_of_the_added_Pt": "O at 2.04, O at 2.05, O at 2.08, Ta at 2.51 Å", "atoms_with_most_spin": [{"atom": "Pt105", "spin": 0.59}, {"atom": "O38", "spin": 0.11, "from_the_added_atom_angstrom": 2.6, "bonds": "Ta at 1.91, Ta at 2.18 Å"}, {"atom": "O56", "spin": 0.11, "from_the_added_atom_angstrom": 2.1, "bonds": "Ta at 1.80, Pt at 2.08 Å"}], "other_minima": [{"uncorrected_energy_over_this_in_hse06_ev": 0.18, "unpaired_electrons": 1}], "unpaired_electrons_tried_in_either_method": [1, 3], "starts": {"HSE06": 2, "r²SCAN": 15}, "largest_force_ev_per_angstrom": 0.038, "relaxed_positions_of_atoms_that_moved_over_0.15_angstrom": {"O1": [8.34, 7.86, 9.76], "O2": [5.63, 2.76, 1.93], "O3": [7.78, 10.06, 8.69], "O4": [4.39, 1.96, 8.03], "O6": [5.69, 6.64, 9.37], "O10": [6.0, 9.09, 10.66], "O11": [3.19, 9.43, 10.9], "O14": [6.82, 10.93, 1.14], "O15": [0.57, 10.27, 2.21], "O16": [1.35, 1.5, 1.89], "O18": [6.49, 3.88, 10.01], "O19": [5.86, 5.29, 0.84], "O21": [9.39, 5.97, 2.92], "O23": [9.84, 3.48, 9.62], "O24": [7.35, 4.44, 3.06], "O27": [3.72, 1.67, 3.54], "O28": [4.24, 0.09, 6.12], "O30": [3.01, 4.09, 2.26], "O31": [5.31, 0.09, 9.89], "O32": [8.11, 2.56, 7.55], "O33": [4.99, 8.81, 1.84], "O34": [8.69, 4.69, 0.56], "O38": [4.45, 0.33, 1.32], "O39": [7.26, 7.78, 7.24], "O44": [4.2, 3.31, -0.11], "O45": [3.21, 6.06, 10.67], "O47": [5.26, 9.95, 4.08], "O48": [8.04, 2.22, 1.06], "O49": [0.84, 4.7, 9.49], "O50": [0.78, 5.88, 2.2], "O53": [8.29, 5.25, 8.17], "O56": [1.78, 2.27, 8.95], "O60": [-0.23, 1.7, 10.64], "O62": [7.02, 7.64, 3.71], "O64": [1.27, 7.65, 9.83], "O65": [10.52, 6.59, 0.27], "O66": [8.12, 1.26, 9.75], "O71": [5.22, 9.51, 8.1], "O74": [3.72, 4.64, 8.65], "Ta76": [1.14, 9.18, 3.67], "Ta77": [3.85, 2.38, 1.75], "Ta78": [4.45, 0.08, 4.32], "Ta79": [1.64, 9.62, 9.85], "Ta82": [5.23, 8.1, 3.54], "Ta83": [4.97, 10.23, 0.53], "Ta84": [4.84, 5.14, 10.28], "Ta89": [7.09, 3.91, 1.35], "Ta90": [3.0, 6.85, 6.18], "Ta94": [4.43, 11.33, 8.21], "Ta95": [8.14, 3.63, 9.06], "Ta96": [2.54, 5.83, 2.88], "Ta99": [8.58, 0.39, 7.97], "Ta100": [6.45, 8.44, 9.03], "Pt105": [2.94, 1.73, 10.59]}}]}